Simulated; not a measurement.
{"formula": "Sr2CaRh4As3", "space_group": "P-4m2", "property": "electric field gradients and quadrupole couplings", "method": {"name": "r²SCAN", "program": "dft", "known_error": "In our tests on 74 crystals, 83 quadrupole couplings of various elements lay typically 10% from the measured ones, and within 25% four times in five, though small ones can be far off."}, "notes": ["The gradients are for atoms at rest. Vzz is the tensor's principal value of largest size. A coupling is the size of eQVzz/h, for the isotope's tabulated quadrupole moment Q (Stone, IAEA, INDC(NDS)-0833, 2021). A site's number counts its element's sites in the structure's order."], "caution": "Some of these results are doubtful; see the notes after them.", "values": {"sites": {"Sr": {"Vzz_1e21_V_per_m2": 3.25, "asymmetry": 0.67, "isotope": "87Sr", "quadrupole_coupling_size_MHz": 23.9, "highest_NQR_line_MHz": 3.84}, "Ca": {"Vzz_1e21_V_per_m2": 3.01, "asymmetry": 0.0, "isotope": "43Ca", "quadrupole_coupling_size_MHz": 2.97, "highest_NQR_line_MHz": 0.637}, "Rh1": {"Vzz_1e21_V_per_m2": -2.35, "asymmetry": 0.0}, "Rh2": {"Vzz_1e21_V_per_m2": 0.48, "asymmetry": 0.0}, "Rh3": {"Vzz_1e21_V_per_m2": 14.4, "asymmetry": 0.37}, "As1": {"Vzz_1e21_V_per_m2": 9.72, "asymmetry": 0.0, "Vzz_axis": "along c", "isotope": "75As", "quadrupole_coupling_size_MHz": 73.1, "highest_NQR_line_MHz": 36.6}, "As2": {"Vzz_1e21_V_per_m2": -6.56, "asymmetry": 0.31, "Vzz_axis": "along c (towards a neighbouring Rh)", "isotope": "75As", "quadrupole_coupling_size_MHz": 49.3, "highest_NQR_line_MHz": 25.1}}}, "structure": {"cell": {"a": 4.214, "c": 11.014}, "sites": [["Sr", "2g", 0, 0.5, 0.2595], ["Ca", "1a", 0, 0, 0], ["Rh", "1c", 0.5, 0.5, 0.5], ["Rh", "1d", 0, 0, 0.5], ["Rh", "2g", 0, 0.5, 0.8416], ["As", "1b", 0.5, 0.5, 0], ["As", "2g", 0, 0.5, 0.6243]], "relaxed_in": "r²SCAN", "starting_structure": "a calculated one from the Alexandria database"}, "ground_state": {"method": "r²SCAN", "program": "dft", "energy_above_hull_meV_per_atom": 87, "magnetic_order": "none"}, "notes_on_the_results": {"notes": ["By Löwdin's projections, As1's p orbital along the axis of Vzz holds 1.19 electrons, and the two across it 1.30 each on average; As2's p orbital along the axis of Vzz holds 1.20 electrons, and the two across it 1.16 each on average. These counts move charge from anions to cations, so they compare only between sites with like neighbours, and to about 0.03 electron. In our tests an imbalance of under 0.2 electron followed the gradient poorly.", "At Sr, Ca, Rh1, Rh2 and Rh3, a coarser mesh of k-points may change the gradient by up to a quarter, or by 0.04 × 10²¹ V/m² where it is small."]}, "run_times": {"this_property": ["r²SCAN single point with electric field gradients (10 atoms, 1,960 k-points): 30 s on 16 vCPUs (AMD EPYC).", "r²SCAN single point with electric field gradients (10 atoms, 968 k-points): 44 s on 4 vCPUs (AMD EPYC).", "r²SCAN single point (10 atoms, 432 k-points): 35 s on 4 vCPUs (AMD EPYC).", "Together these used 13 vCPU-minutes."]}}